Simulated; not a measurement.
{"formula": "C12H13N3O5", "space_group": "P-1", "property": "effective masses", "method": {"name": "r²SCAN+rVV10 without spin–orbit coupling or phonons, as the bare bands' conductivity masses, averaged over each edge's carriers at 300 K", "program": "The DFT code and BoltzTraP2 26.3.1"}, "notes": ["A carrier's mass is the harmonic mean over directions.", "The distance to the next band is the least at one k-point, among the states within 0.1 eV of the edge.", "A density-of-states mass gives the effective density of states at 300 K, and can lie under the conductivity mass where a band isn't parabolic.", "Values are capped at 50 mₑ. A heavier mass is only rough, and the interpolation's noise can make it far too light.", "Coordinates of k are in the reciprocal axes of the conventional cell.", "The remaining notes are on the crystal's structure and ground state.", "In a crystal of molecules, the gap in r²SCAN+rVV10 was typically 35 to 45% narrower than by G₀W₀ in our tests."], "values": {"electron_mass_mₑ": 6.1, "electron_masses_by_direction_mₑ": {"at 3° from [111]": 3.9, "at 21° from the normal to the bc plane": 5.5, "at 19° from [01−1]": 18}, "electron_density_of_states_mass_mₑ": 8.5, "effective_density_of_conduction_states_at_300_K_per_cm3": 6.2e+20, "conduction_bottom_at": "zone-boundary point k = (0.5, 0, 0.5)", "distance_to_the_next_conduction_band_eV": 0.07, "hole_mass_mₑ": 15, "hole_masses_by_direction_mₑ": {"at 13° from [011]": 6.2, "at 8° from [01−1]": 33, "at 10° from the normal to the bc plane": "over 50"}, "hole_density_of_states_mass_mₑ": 12, "effective_density_of_valence_states_at_300_K_per_cm3": 1.1e+21, "valence_top_at": "zone-boundary point k = (0.5, 0, 0.5)", "distance_to_the_next_valence_band_eV": 0.14}, "structure": {"cell": {"a": 7.342, "b": 8.529, "c": 10.464, "alpha": 72.35, "beta": 69.73, "gamma": 75.59}, "sites": [["C", "2i", 0.0072, 0.237, 0.1564], ["C", "2i", 0.0306, 0.2618, 0.5025], ["C", "2i", 0.0365, 0.3082, 0.3602], ["C", "2i", 0.0758, 0.7463, 0.705], ["C", "2i", 0.0927, 0.841, 0.3718], ["C", "2i", 0.0919, 0.8221, 0.9053], ["C", "2i", 0.1825, 0.411, 0.2916], ["C", "2i", 0.2513, 0.5014, 0.1433], ["C", "2i", 0.2625, 0.7917, 0.63], ["C", "2i", 0.2761, 0.8683, 0.8301], ["C", "2i", 0.3603, 0.8537, 0.6913], ["C", "2i", 0.3755, 0.9291, 0.9019], ["H", "2i", 0.0255, 0.8834, 0.2867], ["H", "2i", 0.025, 0.8347, 1.0122], ["H", "2i", 0.1159, 0.949, 0.3956], ["H", "2i", 0.1334, 0.5315, 0.095], ["H", "2i", 0.1528, 0.2655, 0.0962], ["H", "2i", 0.1979, 0.3227, 0.6074], ["H", "2i", 0.2383, 0.7699, 0.3345], ["H", "2i", 0.3, 0.6156, 0.135], ["H", "2i", 0.3333, 0.7751, 0.5243], ["H", "2i", 0.3748, 0.4249, 0.0839], ["H", "2i", 0.3693, 0.4843, 0.3764], ["H", "2i", 0.3992, 0.9859, 0.1146], ["H", "2i", 0.5034, 0.8898, 0.6325], ["O", "2i", 0.2005, 0.2894, 0.7699], ["O", "2i", 0.3039, 0.9302, 0.0272], ["O", "2i", 0.3853, 0.3562, 0.8618], ["O", "2i", 0.4555, 0.0215, 0.1757], ["O", "2i", 0.4535, 0.4064, 0.6349], ["N", "2i", 0.1662, 0.3315, 0.5146], ["N", "2i", 0.2561, 0.4224, 0.3885], ["N", "2i", 0.347, 0.3507, 0.7578]], "relaxed_in": "r²SCAN+rVV10", "starting_structure": "a measured one from the Crystallography Open Database"}, "ground_state": {"method": "r²SCAN+rVV10", "program": "dft", "energy_above_hull_meV_per_atom": 301, "magnetic_order": "none"}, "notes_on_the_results": {"notes": ["Holes, whose edge lies at the zone-boundary point k = (0.5, 0, 0.5): 6.22 mₑ at 13° from [011], 33.1 at 8° from [01−1] and 160 at 10° from the normal to the bc plane, with a harmonic mean of 15.2. Their density-of-states mass, with all bands and valleys, is 12.5 mₑ. At the edge's own wavevector, the next band lies 0.22 eV lower. Among the states within 0.1 eV of the edge, that vertical distance falls to about 0.14 eV.", "The remaining notes are on the crystal's structure and ground state.", "Its volume ends 7% smaller than in the measured structure from which it began. The calculation leaves out thermal and zero-point expansion."], "on_the_method": {"known_error": "We have no test on crystals of molecules or on bands as narrow as its electrons' and holes', whose masses depend strongly on the functional, and whose real carriers often hop as small polarons."}}, "run_times": {"this_property": ["r²SCAN+rVV10 single point with band energies, 6 runs (66 atoms, 18 k-points): from 15 s (bands at 51 k-points) to 85 s (bands at 302 k-points) on 16 vCPUs, summing to 3.4 min.", "BoltzTraP2, band interpolation and Boltzmann transport (66 atoms, 6 bands, 375 irreducible k-points): 5 s on 4 vCPUs (AMD EPYC).", "Together these used 54 vCPU-minutes."]}}